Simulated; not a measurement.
{"formula": "Mg2MnMoO6", "space_group": "P1", "property": "electronic permittivity and Born charges", "method": {"name": "HSE06 perturbation theory, with the ions held, on the structure from r²SCAN+U (U = 1.7 eV on Mn and 2.7 eV on Mo), in its magnetic order", "program": "dft", "known_error": "In our tests of HSE06 on 15 magnetic insulators, beside four in which it gave no value or didn't finish, the electronic permittivity was typically 6% from the measured one, and no crystal's mean error was much over 10%, except in two compounds of Eu, whose values were 20 and 51% too high, but no tested crystal had a moment on a 4d or 5d metal."}, "notes": ["The indices and the reflectance, at normal incidence, hold well below the gap and above the vibrations, and the polarisability is by Clausius and Mossotti's relation. A single permittivity is a mean over directions, and the single index and the reflectance follow from the mean electronic permittivity. The principal indices are listed lowest first, and the birefringence is their spread.", "Tensors have x along a and y in the plane of a and b, and a Born tensor is that of the atom at its site's listed position, with a row for each direction of the field. An element's sites are numbered in the structure's order.", "The structure's stability wasn't tested in HSE06.", "The remaining notes are on the crystal's structure and ground state.", "The gap in r²SCAN+U may be too narrow, but a U on Mo or W can also open a gap in a crystal that is really a metal.", "r²SCAN+U can choose the wrong magnetic order, or give one to a crystal that really has none."], "caution": "Some of these results are doubtful; see the notes after them.", "values": {"electronic_permittivity": 5.98, "refractive_index": 2.45, "principal_refractive_indices": [2.218, 2.443, 2.656], "birefringence": 0.438, "reflectance_below_the_gap": 0.176, "electronic_polarisability_Å3_per_formula_unit": 15.7, "electronic_permittivity_tensor": [[6.23, -0.47, 0.3], [-0.47, 5.45, -0.79], [0.3, -0.79, 6.26]], "born_charges_e": [{"site": "Mg1", "mean": 2.09, "tensor": [[2.19, -0.26, 0.11], [0.14, 2.35, -0.26], [-0.21, 0.23, 1.73]]}, {"site": "Mg2", "mean": 2.18, "tensor": [[2.14, 0.29, -0.21], [-0.37, 2.1, 0.38], [-0.03, -0.13, 2.3]]}, {"site": "Mn", "mean": 3.87, "tensor": [[4.08, -1.37, -0.28], [0.3, 3.49, -0.51], [-0.05, -0.57, 4.05]]}, {"site": "Mo", "mean": 6.05, "tensor": [[6.05, 1.02, -0.75], [-1.4, 6.28, 0.43], [0.11, 0.86, 5.82]]}, {"site": "O1", "mean": -2.05, "tensor": [[-2.43, 0.22, -0.58], [0.57, -1.68, 0.15], [-1.37, 0.16, -2.04]]}, {"site": "O2", "mean": -2.59, "tensor": [[-3.33, 0.95, -1.46], [0.82, -1.87, 0.72], [-1.49, 0.65, -2.56]]}, {"site": "O3", "mean": -2.6, "tensor": [[-3.27, -1.33, 1.76], [-0.69, -2.29, 0.62], [0.97, 0.93, -2.23]]}, {"site": "O4", "mean": -2.52, "tensor": [[-1.93, 0.22, 0.17], [0.63, -2.93, -1.17], [0.19, -1.17, -2.71]]}, {"site": "O5", "mean": -2.41, "tensor": [[-1.87, 0.61, 0.51], [0.75, -3.45, -1.03], [0.62, -1.16, -1.92]]}, {"site": "O6", "mean": -2.03, "tensor": [[-1.62, -0.35, 0.73], [-0.75, -2.01, 0.66], [1.26, 0.21, -2.44]]}]}, "structure": {"cell": {"a": 5.067, "b": 5.109, "c": 5.426, "alpha": 117.69, "beta": 90.26, "gamma": 118.12}, "sites": [["Mg", "1a", 0, 0, 0], ["Mg", "1a", 0.4868, 0.0056, 0.5094], ["Mn", "1a", 0.2034, 0.4277, 0.633], ["Mo", "1a", 0.6992, 0.4152, 0.1282], ["O", "1a", 0.0787, 0.5165, 0.3435], ["O", "1a", 0.3003, 0.237, 0.8261], ["O", "1a", 0.4054, 0.2361, 0.3294], ["O", "1a", 0.6033, 0.949, 0.8453], ["O", "1a", 0.7729, 0.8578, 0.2989], ["O", "1a", 0.915, 0.5133, 0.8272]], "relaxed_in": "r²SCAN+U (U = 1.7 eV on Mn and 2.7 eV on Mo)", "starting_structure": "a calculated one from the Alexandria database"}, "ground_state": {"method": "r²SCAN+U", "program": "dft", "energy_above_hull_meV_per_atom": 50, "magnetic_order": "ferromagnetic"}, "notes_on_the_results": {"notes": ["Where the gap without exact exchange is narrow or closed, as it is here, HSE06's electronic permittivity can be far off."]}, "run_times": {"this_property": ["HSE06 single point (10 atoms, 100 k-points, spin-polarised): 3.2 min on 16 vCPUs (Intel Xeon).", "HSE06 DFPT permittivity and Born charges with their ground state (10 atoms, 100 k-points, further k-points of its own for the field's response, spin-polarised): 7.2 min on 32 vCPUs (Intel Xeon).", "Together these used 4.7 vCPU-hours."]}}